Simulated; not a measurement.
{"fragment": "Ti(NH2)", "formula": "TiH2N", "face": "TiN(100)", "about": "Part of a network of reactions for the thermal atomic layer deposition of TiN on itself. The slab was cut from the crystal at rev-vdW-DF2's lattice (a = 4.230 Å), and is 6.4 Å thick, with its lowest 50% of atoms held and N and Ti outermost. In rev-vdW-DF2 it had the lowest surface energy of 6 endings with the film's own formula, of 6 low-index faces that aren't polar, each in its smallest cell. In rev-vdW-DF2's tests of this slab with Cl, CO and an adatom, a finer k-mesh than the energies' moved an energy of adsorption by up to 0.03 eV (1.4%), a wider cell (where the site was the same) by 0.010 eV (0.5%), and more held layers by 0.12 eV (6.2%), where the percentages are of those energies' mean size. Its low work function can bring the program's warning of density in the vacuum, but 7.5 Å more vacuum moved the energies of NH₃, NH₂ and Br by under 0.001 eV (0.1% of their binding). Vibrations are taken on a rigid slab, so by the reduced mass the stretch of a bond to one of its N, other than H's, can be a quarter or more too low.", "method": "Plane-wave PAW DFT. rev-vdW-DF2 made the structures and vibrations, from starts that learned potentials proposed, and r²SCAN+rVV10, optB88-vdW and RPBE are single points on those structures. optB88-vdW is close kin to rev-vdW-DF2, so their agreement shows little, and RPBE has no dispersion, so it binds large fragments too weakly. A star marks what is adsorbed. Each fragment is alone in its cell on a clean face, where a film that grows is crowded and rough. Energies are electronic, with no zero-point energy unless they say so. The slab is Ti48N48, with its lowest 48 atoms held, in a cell of 1.07 nm² by 25 Å, with a dipole correction. Its k-mesh is 2×2 shifted for structures and 3×3 for energies, which are extrapolated from a Gaussian smearing of 0.2 eV. Each energy had a search for lower electronic states. rev-vdW-DF2's also tested for a magnet, and the other methods have spin only where it found one. Free molecules and solids were relaxed in rev-vdW-DF2 too, in cells and meshes of their own, and each method has one cutoff for them and the slab. Atoms count as bonded within 1.22 times the sum of their covalent radii plus 0.1 Å, and hollows of different stacking aren't told apart. Wavenumbers are with the slab held still, so by the reduced mass the stretch of a bond to one of its atoms is too low, by up to about half where that atom is much the lighter.", "search": "The learned potential PET-MAD relaxed 40 starts, which were made by docking it at random sites. It then tried 16 changes to the lowest. Another learned potential relaxed 96 more starts. DFT relaxed 2 of the proposed structures.", "known_errors": ["Against 9 binding energies of H, O and small molecules on Ru, Rh and Ir, derived from measurements, the mean absolute error was 0.33 eV (29% of the mean size) in rev-vdW-DF2, 0.49 (43%) in r²SCAN+rVV10, 0.33 (29%) in optB88-vdW and 0.29 (25%) in RPBE. In rev-vdW-DF2, all of them were too strong. RPBE's error is mostly that of NH₃ and two alkanes, which it binds too weakly or not at all. In rev-vdW-DF2, 7 differences between them of over 0.2 eV (0.61 on average) were 25% off, and 100% had the right sign. So rev-vdW-DF2 missed our pass mark (0.2 eV and 25%, with differences under 50% off and 85% right in sign). Trends between faces are barely tested. No measured case had a halogen, a precursor or a large ligand, or was on Mo or a compound.", "In all 26 whole reactions that were checked against tabulated enthalpies (of metal halides, carbonyls and RuO₄), all four methods put the way from the gaseous precursor to the film too far uphill, by a mean 1.6 to 1.9 eV a molecule (47% to 57% of the mean size). Their spread doesn't show this error, and how it's shared among the steps is unknown.", "A random 75 early fragments were searched again, about three times as hard and from another seed. In rev-vdW-DF2 that found a state over 0.1 eV lower (3% of a mean formation energy) in 6 of them, by at most 0.8 eV. The larger ones among them had had about 50 to 65 starts on PET-MAD, where later ones have 112."], "formation_energy_eV": {"reaction": "Ti(solid) + NH3(g) → Ti(NH2)* + 0.5 H2(g)", "rev-vdW-DF2": 0.42, "r²SCAN+rVV10": 0.24, "optB88-vdW": 0.27, "RPBE": 1.03, "range": "0.79 eV, 161% of their mean size (0.18 eV without RPBE)", "signs": "agree"}, "in_rev-vdW-DF2": {"bonded": "Ti to 1 N and 4 Ti; N to 1 Ti", "bonds_to_the_slab_Å": {"Ti1–N(s)": [1.87], "Ti1–Ti(s)": [2.8, 2.88, 2.99, 3.09], "N2–Ti(s)": [2.25]}, "own_bonds_Å": {"Ti1–N2": 2.01, "N2–H3": 1.02, "N2–H4": 1.03}, "bader_charge_e": 0.24, "bader_charges_e": {"Ti1": 0.86, "N2": -1.29, "H3": 0.34, "H4": 0.33}, "work_function_eV": {"clean": 3.17, "with_it": 3.05}, "d_band_centre_of_the_bonded_atoms_when_clean_eV": 0.79, "moment_of_the_cell_μB": 0.97, "largest_move_of_a_slab_atom_Å": 0.15, "wavenumbers_cm-1": "90 117 139 279 324 435 519 573 581 1447 3318 3415", "poses_and_their_eV_above_it_on_the_structures_mesh": [["Ti to 1 N and 4 Ti; N to 1 Ti", 0.01], ["Ti to 1 N and 4 Ti", 0.43]], "structure_Å": "Ti1 0.00 0.00 1.86; N2 0.14 -1.97 2.21; H3 -0.61 -2.55 2.61; H4 1.03 -2.29 2.61; Ti(s) -0.66 2.16 -0.11; Ti(s) 1.97 0.43 -0.08; Ti(s) -2.36 -0.42 -0.09; Ti(s) 0.22 -2.16 -0.03; N(s) -0.20 0.01 -0.01"}, "run_times": ["a search for a fragment's poses with the learned potential PET-MAD (100 atoms): 129 s on 16 vCPUs (AMD EPYC).", "relaxations with a learned potential, and not DFT (100 atoms): 13 s on one shared H100.", "rev-vdW-DF2 relaxation of a slab, 4 runs (96 to 100 atoms): 72 to 223 s each on 16 vCPUs (AMD EPYC, Intel Xeon).", "rev-vdW-DF2 single point on a slab, with a search for lower electronic states, 4 runs (96 to 100 atoms): 53 to 828 s each on 16 vCPUs (AMD EPYC, Intel Xeon).", "r²SCAN+rVV10 single point on a slab, with a search for lower electronic states, 3 runs (96 to 100 atoms): 141 to 1,313 s each on 16 vCPUs (AMD EPYC, Intel Xeon).", "optB88-vdW single point on a slab, with a search for lower electronic states, 3 runs (96 to 100 atoms): 53 to 1,106 s each on 16 vCPUs (AMD EPYC, Intel Xeon).", "RPBE single point on a slab, with a search for lower electronic states, 3 runs (96 to 100 atoms): 125 to 868 s each on 16 vCPUs (AMD EPYC, Intel Xeon).", "rev-vdW-DF2 force constants of an adsorbate by finite differences in the DFT code, 2 runs (100 atoms): 610 to 1,744 s each on 16 vCPUs (AMD EPYC, Intel Xeon)."]}